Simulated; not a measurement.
{"material": "GaN/In₀.₀₆₂₅Al₀.₄₃₇₅Ga₀.₅N on GaN(0001)", "family": "junctions of wurtzite nitrides and oxides", "design": {"substrate": "GaN", "face": "0001", "first": "GaN", "second": "In0.0625Al0.4375Ga0.5N"}, "junction": "GaN/In₀.₀₆₂₅Al₀.₄₃₇₅Ga₀.₅N on GaN(0001)", "substrate": "GaN", "face": "0001", "method": "VASP. Each layer is strained to the substrate's lattice and relaxed in r²SCAN+rVV10. Its band edges are HSE06's, plus the shift that spin–orbit coupling gives the valence edge in r²SCAN. A superlattice of the two, relaxed in r²SCAN, lines them up. An alloy's conduction edge is the centre of its lowest unfolded valley.", "check_against_measurements": {"summary": "Against ten measured wurtzite junctions, all with GaN or ZnO as one side, changes in the barrier for holes were worse than predicting none. That comes from ScAlN on GaN, which missed a second-hand value (Jin et al., 2020, as quoted by Lonergan et al., 2026) by 0.79 eV. Our DFT code gives the same barrier within 0.01, and the cause is unchecked. Scandium was left out of these rules after that was seen. The other nine missed by 0.07 on average, where their measured barriers average only 0.11 and none is over 0.25, so they miss the bar too. Of four barriers for electrons, two came out at about half the measured value, and one at over twice it. Larger barriers are unchecked, and the gaps weren't scored.", "properties": {"barrier for electrons": {"bar": "missed, with only four measured junctions against the six needed, which were 0.18 eV off on barriers that average 0.33", "least_change_taken_as_resolved": "0.35 eV"}, "barrier for holes": {"bar": "missed, with an error in a change of 0.25 eV, or 0.09 without one junction with scandium, where predicting no change has 0.17 and the bar is half of that", "least_change_taken_as_resolved": "0.35 eV"}}, "failed": {"barrier for holes, counting one junction with scandium, which was then left out of the family": "an error in a change of 0.25 eV, against a bar of 0.09 and 0.17 for predicting no change"}}, "limits": "The atoms are at rest and the interfaces abrupt. Each layer is taken as coherent and uniform, whether or not it could be grown so. This method's gaps are mostly too small, by up to about 0.3 eV in cubic III–V compounds, 0.5 in cubic II–VI ones and 0.9 in ZnO, so it can close a narrow gap that is really open. On this polar face the layers' polarisation gives them fields. The barriers are the steps at the interfaces, without those. An alloy's small cell can split its top valence bands without any strain, which lifts its valence edge. The small cell also mixes the valleys, so the conduction edge can lie 0.3 eV above the cell's lowest level, and is then uncertain by about 0.1. The line-up is the mean over two cuts of the alloy's cell, of which the first is shown.", "definition": "A barrier is the step in energy that a carrier meets in passing from the first layer into the second, as the mean of the superlattice's two interfaces. For electrons it is the second layer's conduction edge less the first's, and for holes the first layer's valence edge less the second's.", "barriers_eV": {"HSE06": {"electrons": 0.317, "holes": 0.29}, "HSE06 with spin–orbit coupling": {"electrons": 0.317, "holes": 0.287}}, "alignment_as_calculated": "of type I, with both carriers in the first layer, though its smaller barrier is near enough to zero for the method's error to change the type", "fields_along_0001_in_the_superlattices_layers_MV_per_cm": [-1.6, 1.3], "first_layer": {"material": "GaN", "cell": "four atoms", "unstrained_a_by_Vegards_law_A": 3.182, "mean_strain_in_plane_percent": 0.0, "strain_along_growth_axis_percent": -0.0, "mean_tensile_stress_in_plane_GPa": 0.0, "mean_bond_lengths_A": {"Ga–N": 1.947}, "band_gap_eV": {"HSE06": 3.224, "HSE06 with spin–orbit coupling": 3.223}, "HSE06_valleys_above_conduction_edge_eV": {"Γ": [-0.0], "U": [2.18, 2.18, 2.18], "K": [3.11], "M": [3.15, 3.15, 3.15]}, "r2SCAN_splitting_of_top_two_valence_bands_eV": 0.004, "structure_before_relaxing": {"cell_A": [[3.182, 0.0, 0.0], [-1.591, 2.756, 0.0], [0.0, 0.0, 5.181]], "symbols": ["Ga", "N", "Ga", "N"], "positions_A": [[0.0, 1.837, 1.295], [0.0, 1.837, 3.238], [1.591, 0.919, 3.886], [1.591, 0.919, 0.648]]}, "structure_after_relaxing": {"cell_A": [[3.182, 0.0, 0.0], [-1.591, 2.756, 0.0], [0.0, 0.0, 5.181]], "symbols": ["Ga", "N", "Ga", "N"], "positions_A": [[0.0, 1.837, 1.291], [0.0, 1.837, 3.243], [1.591, 0.919, 3.881], [1.591, 0.919, 0.652]]}}, "second_layer": {"material": "In0.0625Al0.4375Ga0.5N", "cell": "one special quasirandom structure of 32 atoms", "unstrained_a_by_Vegards_law_A": 3.169, "mean_strain_in_plane_percent": 0.41, "strain_along_growth_axis_percent": -0.07, "mean_tensile_stress_in_plane_GPa": 1.9, "mean_bond_lengths_A": {"Al–N": 1.903, "Ga–N": 1.953, "In–N": 2.096}, "band_gap_eV": {"HSE06": 3.832, "HSE06 with spin–orbit coupling": 3.827}, "HSE06_valleys_above_conduction_edge_eV": {"Γ": [0.0], "U": [1.79, 1.78, 1.78], "K": [2.38], "M": [2.59, 2.55, 2.55]}, "r2SCAN_splitting_of_top_two_valence_bands_by_strain_and_the_cells_low_symmetry_eV": 0.009, "structure_before_relaxing": {"cell_A": [[6.364, 0.0, 0.0], [-3.182, 5.511, 0.0], [0.0, 0.0, 10.219]], "symbols": ["In", "N", "Ga", "N", "Al", "N", "Ga", "N", "Al", "N", "Ga", "N", "Al", "N", "Ga", "N", "Al", "N", "Al", "N", "Ga", "N", "Ga", "N", "Al", "N", "Al", "N", "Ga", "N", "Ga", "N"], "positions_A": [[0.0, 1.837, 1.277], [0.0, 1.837, 3.193], [1.591, 0.919, 3.832], [1.591, 0.919, 0.639], [0.0, 1.837, 6.387], [0.0, 1.837, 8.303], [1.591, 0.919, 8.942], [1.591, 0.919, 5.748], [-1.591, 4.593, 1.277], [-1.591, 4.593, 3.193], [0.0, 3.674, 3.832], [0.0, 3.674, 0.639], [-1.591, 4.593, 6.387], [-1.591, 4.593, 8.303], [0.0, 3.674, 8.942], [0.0, 3.674, 5.748], [3.182, 1.837, 1.277], [3.182, 1.837, 3.193], [4.773, 0.919, 3.832], [4.773, 0.919, 0.639], [3.182, 1.837, 6.387], [3.182, 1.837, 8.303], [4.773, 0.919, 8.942], [4.773, 0.919, 5.748], [1.591, 4.593, 1.277], [1.591, 4.593, 3.193], [3.182, 3.674, 3.832], [3.182, 3.674, 0.639], [1.591, 4.593, 6.387], [1.591, 4.593, 8.303], [3.182, 3.674, 8.942], [3.182, 3.674, 5.748]]}, "structure_after_relaxing": {"cell_A": [[6.364, 0.0, 0.0], [-3.182, 5.511, 0.0], [0.0, 0.0, 10.237]], "symbols": ["In", "N", "Ga", "N", "Al", "N", "Ga", "N", "Al", "N", "Ga", "N", "Al", "N", "Ga", "N", "Al", "N", "Al", "N", "Ga", "N", "Ga", "N", "Al", "N", "Al", "N", "Ga", "N", "Ga", "N"], "positions_A": [[0.004, 1.84, 1.283], [-0.032, 1.819, 3.396], [1.609, 0.905, 3.87], [1.722, 0.845, 0.629], [-0.008, 1.832, 6.369], [-0.004, 1.835, 8.29], [1.603, 0.904, 8.915], [1.565, 0.892, 5.824], [-1.58, 4.599, 1.266], [-1.618, 4.577, 3.171], [-0.003, 3.697, 3.87], [0.002, 3.825, 0.629], [-1.603, 4.586, 6.375], [-1.609, 4.582, 8.264], [-0.006, 3.692, 8.915], [-0.036, 3.665, 5.824], [3.185, 1.824, 1.276], [3.216, 1.85, 3.199], [4.756, 0.909, 3.856], [4.647, 0.846, 0.636], [3.186, 1.852, 6.369], [3.183, 1.853, 8.312], [4.758, 0.91, 8.931], [4.793, 0.93, 5.748], [1.581, 4.602, 1.276], [1.619, 4.616, 3.199], [3.184, 3.676, 3.79], [3.182, 3.674, 0.72], [1.606, 4.589, 6.369], [1.605, 4.586, 8.312], [3.185, 3.676, 8.976], [3.219, 3.696, 5.694]]}}, "superlattice_before_relaxing": {"cell_A": [[6.364, 0.0, 0.0], [-3.182, 5.511, 0.0], [0.0, 0.0, 30.897]], "symbols": ["Ga", "N", "Ga", "N", "Ga", "N", "Ga", "N", "Ga", "N", "Ga", "N", "Ga", "N", "Ga", "N", "Ga", "N", "Ga", "N", "Ga", "N", "Ga", "N", "Ga", "N", "Ga", "N", "Ga", "N", "Ga", "N", "Ga", "N", "Ga", "N", "Ga", "N", "Ga", "N", "Ga", "N", "Ga", "N", "Ga", "N", "Ga", "N", "In", "N", "Ga", "N", "Al", "N", "Ga", "N", "Al", "N", "Ga", "N", "Al", "N", "Ga", "N", "Al", "N", "Al", "N", "Ga", "N", "Ga", "N", "Al", "N", "Al", "N", "Ga", "N", "Ga", "N", "In", "N", "Ga", "N", "Al", "N", "Ga", "N", "Al", "N", "Al", "N", "Al", "N", "Al", "N"], "positions_A": [[0.0, 1.837, 1.291], [-0.0, 1.837, 3.243], [1.591, 0.919, 3.881], [1.591, 0.919, 0.652], [0.0, 1.837, 6.471], [-0.0, 1.837, 8.423], [1.591, 0.919, 9.062], [1.591, 0.919, 5.833], [0.0, 1.837, 11.652], [-0.0, 1.837, 13.604], [1.591, 0.919, 14.243], [1.591, 0.919, 11.014], [-1.591, 4.593, 1.291], [-1.591, 4.593, 3.243], [-0.0, 3.674, 3.881], [0.0, 3.674, 0.652], [-1.591, 4.593, 6.471], [-1.591, 4.593, 8.423], [-0.0, 3.674, 9.062], [0.0, 3.674, 5.833], [-1.591, 4.593, 11.652], [-1.591, 4.593, 13.604], [-0.0, 3.674, 14.243], [0.0, 3.674, 11.014], [3.182, 1.837, 1.291], [3.182, 1.837, 3.243], [4.773, 0.919, 3.881], [4.773, 0.919, 0.652], [3.182, 1.837, 6.471], [3.182, 1.837, 8.423], [4.773, 0.919, 9.062], [4.773, 0.919, 5.833], [3.182, 1.837, 11.652], [3.182, 1.837, 13.604], [4.773, 0.919, 14.243], [4.773, 0.919, 11.014], [1.591, 4.593, 1.291], [1.591, 4.593, 3.243], [3.182, 3.674, 3.881], [3.182, 3.674, 0.652], [1.591, 4.593, 6.471], [1.591, 4.593, 8.423], [3.182, 3.674, 9.062], [3.182, 3.674, 5.833], [1.591, 4.593, 11.652], [1.591, 4.593, 13.604], [3.182, 3.674, 14.243], [3.182, 3.674, 11.014], [0.004, 1.84, 16.826], [-0.032, 1.819, 18.938], [1.609, 0.905, 19.412], [1.722, 0.845, 16.171], [-0.008, 1.832, 21.911], [-0.004, 1.835, 23.832], [1.603, 0.904, 24.457], [1.565, 0.892, 21.366], [-1.58, 4.599, 16.809], [-1.618, 4.577, 18.714], [-0.003, 3.697, 19.412], [0.002, 3.825, 16.171], [-1.603, 4.586, 21.918], [-1.609, 4.582, 23.807], [-0.006, 3.692, 24.457], [-0.036, 3.665, 21.366], [3.185, 1.824, 16.818], [3.216, 1.85, 18.741], [4.756, 0.909, 19.398], [4.647, 0.846, 16.179], [3.186, 1.852, 21.912], [3.183, 1.853, 23.854], [4.758, 0.91, 24.474], [4.793, 0.93, 21.29], [1.581, 4.602, 16.818], [1.619, 4.616, 18.741], [3.184, 3.676, 19.332], [3.182, 3.674, 16.263], [1.606, 4.589, 21.912], [1.605, 4.586, 23.854], [3.185, 3.676, 24.518], [3.219, 3.696, 21.237], [0.004, 1.84, 27.062], [-0.032, 1.819, 29.175], [1.609, 0.905, 29.649], [1.722, 0.845, 26.408], [-1.58, 4.599, 27.045], [-1.618, 4.577, 28.951], [-0.003, 3.697, 29.649], [0.002, 3.825, 26.408], [3.185, 1.824, 27.055], [3.216, 1.85, 28.978], [4.756, 0.909, 29.635], [4.647, 0.846, 26.415], [1.581, 4.602, 27.055], [1.619, 4.616, 28.978], [3.184, 3.676, 29.569], [3.182, 3.674, 26.499]]}, "superlattice_after_relaxing": {"cell_A": [[6.364, 0.0, 0.0], [-3.182, 5.511, 0.0], [0.0, 0.0, 30.897]], "symbols": ["Ga", "N", "Ga", "N", "Ga", "N", "Ga", "N", "Ga", "N", "Ga", "N", "Ga", "N", "Ga", "N", "Ga", "N", "Ga", "N", "Ga", "N", "Ga", "N", "Ga", "N", "Ga", "N", "Ga", "N", "Ga", "N", "Ga", "N", "Ga", "N", "Ga", "N", "Ga", "N", "Ga", "N", "Ga", "N", "Ga", "N", "Ga", "N", "In", "N", "Ga", "N", "Al", "N", "Ga", "N", "Al", "N", "Ga", "N", "Al", "N", "Ga", "N", "Al", "N", "Al", "N", "Ga", "N", "Ga", "N", "Al", "N", "Al", "N", "Ga", "N", "Ga", "N", "In", "N", "Ga", "N", "Al", "N", "Ga", "N", "Al", "N", "Al", "N", "Al", "N", "Al", "N"], "positions_A": [[-0.017, 1.827, 1.273], [-0.009, 1.832, 3.234], [1.585, 0.918, 3.87], [1.595, 0.908, 0.687], [-0.002, 1.836, 6.468], [0.001, 1.838, 8.424], [1.59, 0.92, 9.064], [1.589, 0.918, 5.829], [0.004, 1.839, 11.673], [0.006, 1.841, 13.645], [1.619, 0.911, 14.237], [1.591, 0.922, 11.021], [-1.61, 4.582, 1.298], [-1.603, 4.586, 3.25], [-0.004, 3.67, 3.87], [-0.007, 3.683, 0.687], [-1.591, 4.593, 6.47], [-1.588, 4.595, 8.426], [0.0, 3.673, 9.064], [-0.002, 3.673, 5.829], [-1.592, 4.592, 11.646], [-1.595, 4.591, 13.597], [0.008, 3.702, 14.237], [0.003, 3.673, 11.021], [3.181, 1.843, 1.289], [3.18, 1.841, 3.244], [4.769, 0.916, 3.878], [4.749, 0.905, 0.628], [3.179, 1.833, 6.473], [3.182, 1.835, 8.428], [4.776, 0.92, 9.063], [4.77, 0.917, 5.835], [3.186, 1.845, 11.643], [3.188, 1.852, 13.593], [4.757, 0.909, 14.235], [4.78, 0.923, 11.021], [1.596, 4.589, 1.289], [1.593, 4.589, 3.244], [3.176, 3.671, 3.894], [3.175, 3.67, 0.588], [1.586, 4.592, 6.473], [1.589, 4.594, 8.428], [3.183, 3.675, 9.054], [3.179, 3.673, 5.846], [1.6, 4.592, 11.643], [1.607, 4.591, 13.593], [3.186, 3.677, 14.266], [3.186, 3.677, 11.004], [0.007, 1.841, 16.827], [-0.029, 1.821, 18.937], [1.613, 0.906, 19.413], [1.73, 0.849, 16.181], [-0.006, 1.833, 21.913], [-0.003, 1.835, 23.83], [1.603, 0.904, 24.46], [1.566, 0.893, 21.364], [-1.576, 4.601, 16.811], [-1.616, 4.578, 18.713], [0.0, 3.699, 19.413], [0.01, 3.829, 16.181], [-1.601, 4.587, 21.919], [-1.608, 4.583, 23.805], [-0.006, 3.692, 24.46], [-0.034, 3.665, 21.364], [3.192, 1.829, 16.825], [3.222, 1.854, 18.743], [4.761, 0.912, 19.402], [4.649, 0.847, 16.176], [3.187, 1.853, 21.913], [3.183, 1.853, 23.852], [4.759, 0.91, 24.471], [4.796, 0.932, 21.29], [1.589, 4.605, 16.825], [1.625, 4.619, 18.743], [3.189, 3.678, 19.338], [3.186, 3.676, 16.253], [1.607, 4.59, 21.913], [1.605, 4.585, 23.852], [3.186, 3.676, 24.516], [3.222, 3.697, 21.238], [0.0, 1.837, 27.068], [-0.039, 1.815, 29.178], [1.609, 0.904, 29.642], [1.719, 0.843, 26.409], [-1.584, 4.597, 27.048], [-1.626, 4.573, 28.952], [-0.004, 3.697, 29.642], [-0.001, 3.823, 26.409], [3.184, 1.824, 27.052], [3.215, 1.851, 28.971], [4.748, 0.904, 29.635], [4.645, 0.845, 26.41], [1.581, 4.601, 27.052], [1.62, 4.615, 28.971], [3.177, 3.671, 29.575], [3.181, 3.673, 26.493]]}, "run_times": ["r²SCAN+rVV10 relaxation of a strained layer in VASP, 2 runs (4 to 32 atoms): 84 to 1,709 s each on 16 vCPUs (AMD EPYC, Intel Xeon).", "r²SCAN and HSE06 levels of a strained layer in VASP, 2 runs (4 to 32 atoms): 319 to 1,719 s each on 16 vCPUs (AMD EPYC).", "r²SCAN levels of a strained layer, without and with spin–orbit coupling, in VASP, 2 runs (4 to 32 atoms): 88 to 787 s each on 16 vCPUs (AMD EPYC).", "r²SCAN relaxation of the superlattice in VASP, 2 runs (96 atoms): 1,449 to 1,723 s each on 60 vCPUs (AMD EPYC, Intel Xeon)."]}